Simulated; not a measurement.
{"formula": "PdGe3Te4", "space_group": "Imm2", "property": "orbital make-up of the electronic states", "method": {"name": "r²SCAN+rVV10, with Löwdin's projections of the states", "program": "our DFT code", "known_error": "In our tests on 61 crystals, our DFT code and VASP agreed within 0.05 eV on a centre and 1 point on a share nine times in ten, but another choice of orbitals often changes a share by 10 to 60% of itself, and typically moves a centre by 0.1 eV, or by 0.3 for an early metal's d and 0.7 for a metal's p."}, "notes": ["Our DFT code projects the states on free atoms' orbitals, made orthogonal by Löwdin's method, and our own script averages over energy, so counts and shares are approximate.", "A shell's centre is the mean energy of the middle 80% of its filled states, over all its element's atoms, and its marks are the means around their 10% and 90% points. Its count includes its share of the bonds, so a formally empty shell has one too.", "Energies are from the Fermi level, and states are counted down to −12 eV, or −17 for Ge 4s, Ge 4p, Te 5s and Te 5p. A shell may have gaps between its marks, so its centre is a mean and needn't be a level. Weight in a distant band can pull a mark far out, and the centre too.", "Densities of states are of both spins, and are converged to about 5%, except beside narrow peaks and in dips. Those at the Fermi level are averaged over about 0.1 eV, so beside a steep edge they take in its tail.", "The rest of the states lies in shells that aren't named, such as most elements' outer s, or in no orbital, as between the atoms. Most metals' empty p shells aren't projected on, so their neighbours' counts and shares take in part of that weight.", "These states are calculated without spin–orbit coupling, which would split Te 5p."], "values": {"filled_shells": {"Pd 4d": {"electrons_per_atom": 9.3, "centre_eV": -2.79, "lower_mark_eV": -4.3, "upper_mark_eV": -1.4}, "Ge 4s": {"electrons_per_atom": 1.8, "centre_eV": -7.71, "lower_mark_eV": -11.9, "upper_mark_eV": -1.7}, "Ge 4p": {"electrons_per_atom": 2.3, "centre_eV": null, "lower_mark_eV": null, "upper_mark_eV": -1.0}, "Te 5s": {"electrons_per_atom": 1.8, "centre_eV": -11.66, "lower_mark_eV": -13.1, "upper_mark_eV": -6.3}, "Te 5p": {"electrons_per_atom": 4.1, "centre_eV": -3.42, "lower_mark_eV": -7.1, "upper_mark_eV": -0.9}}, "states_at_the_fermi_level_per_eV_per_atom": 0.27, "mean_states_per_eV_per_atom_in_ranges_from_the_fermi_level": {"−1.5 to 0 eV": 0.47, "−0.3 to 0 eV": 0.32, "0 to 0.3 eV": 0.28, "0 to 1.5 eV": 0.36}, "shares_at_the_fermi_level_percent": {"Te 5p": 46, "Pd 4d": 19, "Ge 4p": 19, "Ge 4s": 7, "Te 5s": 4, "the rest": 4}, "states_at_the_fermi_level_per_eV_per_atom_of_its_element": {"Pd 4d": 0.43, "Ge 4s": 0.053, "Ge 4p": 0.14, "Te 5s": 0.02, "Te 5p": 0.26}}, "structure": {"cell": {"a": 5.809, "b": 11.529, "c": 5.841}, "sites": [["Pd", "2a", 0, 0, 0], ["Ge", "2b", 0, 0.5, 0.0154], ["Ge", "4d", 0, 0.2499, 0.5208], ["Te", "2a", 0, 0, 0.495], ["Te", "2b", 0, 0.5, 0.4931], ["Te", "4d", 0, 0.2394, 0.9942]], "relaxed_in": "r²SCAN+rVV10", "starting_structure": "a calculated one from the Alexandria database"}, "ground_state": {"method": "r²SCAN+rVV10", "program": "our DFT code", "energy_above_hull_meV_per_atom": 92, "magnetic_order": "none"}, "repeats": [{"of": "the analysis of the shells", "report": ["Where the record gives no value, any figure that this repeat has for it isn't a value either.", "Our own script projected VASP's r²SCAN+rVV10 states of our DFT code's structure on free atoms' orbitals, made orthogonal by Löwdin's method, so counts and shares are approximate.", "Filled states per atom, of the shells that this analysis covers, with their centre, and in brackets their mean energies around the 10% and the 90% mark: Pd 4d, 9.3 electrons at −2.78 eV (−4.34 to −1.39); Ge 4s, 1.8 electrons at −7.69 eV (−11.86 to −1.67); Ge 4p, 2.3 electrons at −4.21 eV (−11.28 to −1.04); Te 5s, 1.8 electrons at −11.68 eV (−13.14 to −6.36); Te 5p, 4.1 electrons at −3.43 eV (−7.20 to −0.93).", "Energies are from the Fermi level, and states are counted down to −12 eV, or −17 for Ge 4s, Ge 4p, Te 5s and Te 5p. A shell may have gaps between its marks, and a little weight in a distant band can pull either one far out."]}, {"of": "the analysis of the Fermi level", "report": ["Where the record gives no value, any figure that this repeat has for it isn't a value either.", "Our own script projected VASP's r²SCAN+rVV10 states of our DFT code's structure on free atoms' orbitals, made orthogonal by Löwdin's method, so counts and shares are approximate.", "States at the Fermi level, per eV and per atom of each element: Pd 4d 0.426, Ge 4s 0.053, Ge 4p 0.138, Te 5s 0.019 and Te 5p 0.253. So the states there are 20% Pd 4d, 7% Ge 4s, 19% Ge 4p, 4% Te 5s, 46% Te 5p and 4% in other orbitals.", "All the states, of both spins, per eV and atom: 0.273 at the Fermi level. Below it they average 0.318 over 0.3 eV and 0.469 over 1.5 eV, and above it 0.285 and 0.363.", "Within 1.5 eV of the Fermi level, and averaged over about 0.1 eV, that density is highest (0.56) at +1.15 eV. It is lowest (0.18) at +0.85 eV."]}], "notes_on_the_results": {"notes": ["Part of Ge 4p lies far down, among the s bands, which pull its lower mark down to −11.4 eV, and can pull its centre too, which comes out at −4.24 eV, so neither is given as a value.", "Within 1.5 eV of the Fermi level the density of states, per eV and atom and averaged over about 0.1 eV, is highest (0.56) at +1.15 eV. Within 1.5 eV of the Fermi level it is lowest (0.17) at +0.85 eV."]}, "run_times": {"this_property": ["Our DFT code, r²SCAN+rVV10 single point with density of states (8 atoms, 7×7×7 k-mesh, 13×13×13 k-mesh for the density of states): 61 s on 16 vCPUs (Intel Xeon)."]}}